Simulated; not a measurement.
{"property": "XPS core-level shifts at a defect", "host": "anatase TiO₂", "formula": "TiO2", "space_group": "I4_1/amd", "defect": "Mg on a site of Ti", "symbol": "Mg_Ti(-2)", "charge": -2, "series": ["Core-level shifts of the host's atoms around a guest on a site of Ti in anatase TiO₂"], "method": "Every value is calculated by DFT, and not measured, in the plane-wave PAW program VASP 6.6.1. The cell has 162 sites, on a lattice from r²SCAN in our DFT code, with one mean-value k-point, a cutoff of 410 eV and the PAW files Mg_GW, O and Ti_sv. The start is the lowest state of this charge in an earlier search of many sites, shapes and spins, in r²SCAN and HSE06. Its relaxation is in the meta-GGA r²SCAN, as a closed shell. That state's bonds, charges and core levels are used to choose at most three atoms, within 5.5 Å of the defect. On that structure, r²SCAN, the screened hybrid HSE06 and the GGA PBEsol give each one's binding energy as the difference of two total energies (ΔSCF), without and with a whole core hole. Its electron leaves the cell, the valence electrons relax, and the atoms and the other core electrons are held. The hole has no spin, and there is no spin–orbit coupling. Such an energy holds a constant of the PAW file, so only its shift is given, from a reference in the same supercell. Our own code aligns each cell with the perfect one by its far atoms' core levels, and takes out the potential of a charged defect's images, as Kumagai and Oba's point charges (Phys. Rev. B 89, 195205) in the crystal's calculated static permittivity. Bader charges are from critic2, with the smooth valence density summed in the whole density's basins, so they can differ from all-electron ones. The warm-ups start from neutral atoms' density, which in a charged cell draws a harmless warning from VASP's mixer (BRMIX).", "definitions": "A positive shift is to a higher binding energy. It's that between two peaks of one sample, with one Fermi level, in the limit of few defects. A defect that moves the Fermi level also moves all the peaks together, which isn't counted. A charged defect's own potential is counted, with no screening by free carriers or by a nearby defect of the other sign. The initial-state part is from the Kohn–Sham core level in the ground state, and the screening part is the rest, which is negative where the electrons screen the hole better than at the reference. The final state is the one that an SCF with a closed shell reached, and there are no satellites, widths or intensities. Few atoms lie beside a dilute defect, so a shift doesn't show that its peak could be seen. A small v is a vacancy.", "lab_check": "This method missed its lab check, whose mark was a mean miss of 25%. On 36 shifts of a host's atom with one or two known bonds changed, r²SCAN's mean miss was 0.63 eV, or 56% of the measured shifts' mean size (59% in HSE06 and 52% in PBEsol). Of the 34 that were measured at 0.3 eV or more, it gave 33 the right sign and 1 almost no shift, but it gave the smaller shift of Si–H in silicon the wrong sign. All are lines of O, C, Si, Ge or As, so no metal's line was checked, and none was measured at a lone defect in a bulk crystal. They are of the same bond at a surface, at an interface or in a film, where its strain, screening and charge differ. Our shift was too large in 13 of the 14 where our defect was charged (mostly O–H), and too small in 15 of the 22 where it was neutral. On 6 shifts between two forms of a guest, mostly in heavily doped or implanted samples, r²SCAN's mean miss was 2.55 eV (89%), with every sign right. Most of that miss is from two shifts in SiO₂ between forms of opposite charge, which it made about 2.5 times too large.", "known_error": "In our tests in r²SCAN, a cell about twice as large moved 35 shifts at 16 charged defects by a mean 0.02 eV (1.5% of their mean size) and at most 0.08, and 12 shifts at 6 neutral ones by a mean 0.04 eV (6%) and at most 0.15, at a deep defect in silicon. A cutoff of 600 eV with harder PAW files for the light elements moved 20 shifts by a mean 0.01 eV (0.7%). Like atoms' core levels in the perfect cells differ by up to 0.04 eV, and mostly by under 0.01, so a shift of under 0.1 eV means little. Searching 61 defects again, with three times the random moves, found a lower state at 7 of their 183 stable charges (4%).", "notes": ["Mg's own line isn't given, as this defect is the reference for Mg's other forms in this crystal."], "lines": [{"line": "O 1s", "atom": "O7", "which": "the O whose bonds the defect changes most, or one of several such, which is on or near a site of its own, 2.1 Å from the nearest part of the defect", "neighbours_in_r²SCAN": "2 Ti at 1.86 to 1.87 Å and 1 Mg at 2.10 Å", "Bader_charge_in_r²SCAN_e": -1.18, "against": "the line of O in the perfect crystal", "shift_eV": {"r²SCAN": -0.44, "HSE06": -0.51, "PBEsol": -0.4}, "agreement_between_methods": "The three methods agree on the sign. They span 0.11 eV, or 24% of their mean size.", "parts_in_r²SCAN_eV": {"initial_state": -0.53, "screening": 0.09}, "alignment_and_images_included_in_r²SCAN_eV": -0.16, "reference_sites_in_r²SCAN": [{"neighbours": "3 Ti at 1.93 to 1.99 Å", "Bader_charge_e": -1.16}]}, {"line": "Ti 2p", "atom": "Ti10", "which": "of the Ti at and around the defect, the one with the largest initial-state shift, which is on or near a site of its own, 3.0 Å from the nearest part of the defect", "neighbours_in_r²SCAN": "6 O at 1.87 to 2.04 Å", "Bader_charge_in_r²SCAN_e": 2.32, "against": "the line of Ti in the perfect crystal", "shift_eV": {"r²SCAN": -0.29, "HSE06": -0.33, "PBEsol": -0.26}, "agreement_between_methods": "The three methods agree on the sign. They span 0.07 eV, or 24% of their mean size.", "parts_in_r²SCAN_eV": {"initial_state": -0.35, "screening": 0.06}, "alignment_and_images_included_in_r²SCAN_eV": -0.16, "reference_sites_in_r²SCAN": [{"neighbours": "6 O at 1.93 to 1.99 Å", "Bader_charge_e": 2.33}]}], "structure_in_r²SCAN": {"shape": "One Mg lies on a 6-fold site of Ti, with 6 O at 2.00 to 2.10 Å.", "largest_force_eV_per_Å": 0.03, "triplet_above_the_closed_shell_at_this_structure_and_k_point_eV": 2.88, "nearest_and_most_shifted_atoms": {"columns": "atom, x, y and z (Å from the defect's middle), Bader charge (e), and initial-state shift (eV; O 1s and Ti 2p) from its own site in the perfect crystal, or for one of the defect's own atoms from its reference", "rows": ["Mg1 0.000 0.000 0.000 +1.68 –", "O2 -1.944 -0.003 0.451 -1.18 -0.50", "O3 0.001 1.945 -0.451 -1.18 -0.50", "O4 1.945 -0.002 0.452 -1.18 -0.50", "O5 0.001 -1.945 -0.452 -1.18 -0.50", "O6 0.002 -0.001 2.104 -1.18 -0.53", "O7 0.002 -0.001 -2.104 -1.18 -0.53", "Ti8 0.001 -1.843 -2.364 +2.31 -0.35", "Ti9 1.844 -0.001 2.365 +2.31 -0.35", "Ti10 -1.845 -0.002 2.365 +2.32 -0.35", "Ti11 0.003 1.846 -2.365 +2.32 -0.35", "Ti12 -3.741 -0.002 0.032 +2.31 -0.32", "Ti13 0.002 -3.742 -0.030 +2.31 -0.32", "Ti14 3.743 -0.001 0.030 +2.31 -0.32", "Ti15 0.002 3.743 -0.033 +2.31 -0.32", "O16 -1.905 1.890 2.806 -1.17 -0.13"]}, "primitive_cell_Å": ["-3.7775 0.0000 0.0000", "0.0000 -3.7775 0.0000", "1.8888 1.8888 4.7904"], "supercell_matrix": [[2, -1, 2], [1, -2, -2], [4, 1, 1]], "nearest_image_Å": 12.8}, "run_times": ["r²SCAN relaxation in VASP, with core levels and a triplet's single point (162 atoms): 1,789 s on 16 vCPUs (AMD EPYC).", "r²SCAN relaxation of the perfect cell in VASP, with core levels and Bader charges (162 atoms): 393 s on 16 vCPUs (AMD EPYC).", "r²SCAN single point in VASP, and its Bader charges in critic2, 2 runs (162 atoms): 346 to 411 s each on 16 vCPUs (AMD EPYC).", "r²SCAN single points without a core hole and with each, in VASP, from a semilocal warm-up, 3 runs (162 atoms): 614 to 1,774 s each on 16 vCPUs (AMD EPYC, Intel Xeon).", "HSE06 single point without a core hole, in VASP, from a semilocal warm-up, 2 runs (162 atoms): 1,443 to 2,397 s each on 16 vCPUs (AMD EPYC, Intel Xeon).", "HSE06 single point with a core hole, in VASP, from a semilocal warm-up, 4 runs (162 atoms): 1,610 to 3,602 s each on 16 vCPUs (AMD EPYC, Intel Xeon).", "PBEsol single points without a core hole and with each, in VASP, from a semilocal warm-up, 3 runs (162 atoms): 368 to 1,258 s each on 16 vCPUs (AMD EPYC).", "PBEsol single point without a core hole, in VASP, from a semilocal warm-up (162 atoms): 159 s on 16 vCPUs (AMD EPYC)."]}